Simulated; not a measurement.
{"formula": "SrYIn4O8", "space_group": "R3m", "property": "relaxed structure and formation energy", "method": {"name": "r²SCAN", "program": "dft", "known_error": "On oxides and halides in our tests, it missed measured formation enthalpies by 0.07 eV per atom and volumes by 1% on average. Its competing phases and elements may have used any of our builds. Put on one zero, their energies agreed within 0.13 meV per atom in nine of ten, but about one magnetic run in fifty ended in another state."}, "notes": ["A learned potential took the relaxation's first steps, and DFT finished it. No distortion of lower symmetry was looked for, except any that an order of spins or orbitals brings, so the crystal may be unstable against one.", "The hull is built from a list of measured and predicted phases of these elements, in the same method. Most of those were relaxed by a learned potential and then loosely by DFT, which in a few left the potential's cell as it was.", "In our tests the cohesive energies of 22 transition metals missed by 0.4 eV per atom on average, and a compound carries its elements' errors in proportion.", "The states at the Fermi level are averaged over about 0.1 eV.", "A label such as In1 counts that element's sites, in the structure's order.", "Our list of phases has no other structure of this formula, so none was compared."], "values": {"formation_energy_eV_per_atom": -2.244, "energy_above_hull_meV_per_atom": 120, "cohesive_energy_eV_per_atom": 4.98, "band_gap_eV": 0.0, "states_at_fermi_level_per_eV_per_atom": 0.11, "unenhanced_sommerfeld_coefficient_mJ_per_K2_per_mol_of_atoms": 0.26, "density_g_per_cm3": 6.0, "volume_Å3_per_atom": 15.1, "magnetic_order": "none", "dimensions_of_bonding": 3, "is_polar": true, "nearest_neighbours_Å": {"In–O": 2.18, "Y–O": 2.23, "Sr–O": 2.33}, "neighbours": {"Sr": "4 O (3 at 2.33 and 1 at 2.38 Å) [SrO₄ tetrahedron]", "Y": "6 O (3 at 2.23 and 3 at 2.34 Å) [YO₆ octahedron, angles 80 to 99°]", "In1": "4 O (3 at 2.20 and 1 at 2.31 Å) [InO₄ tetrahedron]", "In2": "6 O at 2.18 to 2.26 Å [InO₆ octahedron, angles 82 to 98°]", "O1": "3 In at 2.19 Å and 1 Sr at 2.38 Å", "O2": "4 In (3 at 2.25 and 1 at 2.31 Å)", "O3": "3 In (1 at 2.20 and 2 at 2.26 Å) and 1 Y at 2.34 Å", "O4": "2 In at 2.18 Å, 1 Y at 2.23 Å and 1 Sr at 2.33 Å"}, "shortest_distances_of_other_pairs_Å": {"In–In": 3.29, "Y–In": 3.33, "Sr–Y": 3.89, "Sr–In": 3.92}, "lowest_mixture_of_other_formulas": [{"formula": "SrIn2O4", "space_group": "Pnma", "share_of_atoms": 0.5, "formation_energy_eV_per_atom": -2.242, "structure_is_from": "the Materials Project"}, {"formula": "In2O3", "space_group": "Ia-3", "share_of_atoms": 0.179, "formation_energy_eV_per_atom": -1.851, "structure_is_from": "the Materials Project"}, {"formula": "Y2O3", "space_group": "Ia-3", "share_of_atoms": 0.179, "formation_energy_eV_per_atom": -3.871, "structure_is_from": "the Materials Project"}, {"formula": "InO", "space_group": "I4/mmm", "share_of_atoms": 0.143, "formation_energy_eV_per_atom": -1.547, "structure_is_from": "Alexandria"}], "energy_above_that_mixture_meV_per_atom": 120}, "structure": {"cell": {"a": 6.643, "c": 16.597}, "sites": [["Sr", "3a", 0, 0, 0], ["Y", "3a", 0, 0, 0.3729], ["In", "3a", 0, 0, 0.7497], ["In", "9b", 0.1652, 0.8348, 0.2082], ["O", "3a", 0, 0, 0.1433], ["O", "3a", 0, 0, 0.6105], ["O", "9b", 0.155, 0.845, 0.4641], ["O", "9b", 0.189, 0.811, 0.9498]], "relaxed_in": "r²SCAN", "before_relaxation": {"source": "a calculated one from the Alexandria database", "space_group": "R3m", "cell": {"a": 6.735, "c": 16.755}, "sites": [["Sr", "3a", 0, 0, 0], ["Y", "3a", 0, 0, 0.3734], ["In", "3a", 0, 0, 0.7505], ["In", "9b", 0.1649, 0.8351, 0.2089], ["O", "3a", 0, 0, 0.1433], ["O", "3a", 0, 0, 0.6113], ["O", "9b", 0.1548, 0.8452, 0.4641], ["O", "9b", 0.1887, 0.8113, 0.951]]}}, "notes_on_the_results": {"notes": ["Through its 4 O, Sr shares corners with 3 Y and 9 In. Through its 6 O, Y shares edges with 6 In, and corners with 3 Sr and 3 In. Through its 4 O, In1 shares corners with 3 Y and 9 In (In–O–In 121 to 123°). Through its 6 O, In2 shares edges with 2 Y and 4 In, and corners with 3 Sr and 3 In (In–O–In 121 to 123°).", "The formation energy is relative to fcc Sr (ferromagnetic in r²SCAN, unlike the real metal; the moments lower that metal by about 8 meV per Sr atom), hcp Y (ferromagnetic in r²SCAN, unlike the real metal; the moments lower that metal by about 40 meV per Y atom), tetragonal In and O₂ molecules.", "No lower state came from starting with parallel spins.", "Its Fermi level lies about 2.0 eV above a gap of about 1.3 eV, with 1 electron between them for every 14 atoms, and about 0.5 eV below a gap of about 0.6 eV, with 1 hole between them for every 14 atoms."]}, "run_times": {"relaxation_and_ground_state": ["The learned potential PET-MAD, first guess at the structure, which DFT may not use (14 atoms): 15 s on 4 vCPUs (Intel Xeon).", "r²SCAN single point, 5 runs (14 atoms): from 11 s (108 k-points, light settings) to 34 s (432 k-points) on 4 vCPUs (AMD EPYC), summing to 95 s.", "r²SCAN relaxation (14 atoms, 6×6×6 k-mesh, 5 steps): 12 s on 16 vCPUs (AMD EPYC).", "r²SCAN single point with band energies (14 atoms, 6×6×6 k-mesh, bands at 111 k-points): 12 s on 16 vCPUs (AMD EPYC).", "Together these used 14 vCPU-minutes."]}}